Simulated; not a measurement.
{"formula": "BaInSi", "space_group": "P6_3/mmc", "property": "plasma frequency and Fermi velocity", "method": {"name": "r²SCAN", "program": "The DFT code and BoltzTraP2 26.3.1", "known_error": "In our tests on 28 metals, its plasma frequencies missed the measured ones by 13% in the median and were mostly too high, most of all in the magnets Fe and FeSn, at 1.7 and 2.6 times the measured."}, "notes": ["BoltzTraP2 interpolated the bands from 15080 irreducible k-points. The sums over the Fermi surface are at 300 K, without spin–orbit coupling. The plasma frequency is Drude's, unscreened. All electrons are taken to have one mean free path λ, which isn't calculated. Correlations that make electrons heavier are left out."], "structure": {"cell": {"a": 4.524, "c": 20.754}, "sites": [["Ba", "2a", 0, 0, 0], ["Ba", "2b", 0, 0, 0.25], ["In", "4f", "1/3", "2/3", 0.136], ["Si", "4f", "1/3", "2/3", 0.6112]], "relaxed_in": "r²SCAN", "starting_structure": "a calculated one from the Alexandria database"}, "values": {"plasma_frequency_eV": 2.67, "rms_fermi_velocity_1e5_m_per_s": 4.13, "resistivity_times_mean_free_path_1e-16_ohm_m2": 29.6, "lowest_plasma_frequency_eV": 2.65, "highest_plasma_frequency_eV": 2.7, "resistivity_times_mean_free_path_along_best_axis_1e-16_ohm_m2": 29.2, "resistivity_times_mean_free_path_along_worst_axis_1e-16_ohm_m2": 30.5}, "ground_state": {"method": "r²SCAN", "program": "dft", "energy_above_hull_meV_per_atom": 70, "magnetic_order": "none"}, "notes_on_the_results": {"notes": ["The plasma frequency is 2.65 eV in the ab plane and 2.70 along c, with a root mean square of 2.67. On their own k-mesh, these sums have 0.49 states per eV and atom at the Fermi level.", "The resistivity times λ is 29.2 × 10⁻¹⁶ Ω m² in the ab plane and 30.5 along c, with a harmonic mean of 29.6."]}, "run_times": {"this_property": ["r²SCAN single point with band energies (12 atoms, 162 k-points, bands at 28 k-points): 25 s on 4 vCPUs (Intel Xeon).", "r²SCAN single point with band energies, 22 runs (12 atoms, 162 k-points): from 13 s (bands at 81 k-points) to 3.7 min (bands at 2,154 k-points) on 16 vCPUs, summing to 28 min.", "BoltzTraP2, band interpolation and Boltzmann transport, 6 runs (12 atoms, 5 bands): from 2 s (28 irreducible k-points) to 40 s (2,100 irreducible k-points) on 4 vCPUs (AMD EPYC), summing to 58 s.", "BoltzTraP2, band interpolation and Boltzmann transport, 2 runs (12 atoms, 5 bands): 4.2 min (5,880 irreducible k-points) and 30 min (15,080 irreducible k-points) on 32 vCPUs.", "Together these used 26 vCPU-hours."]}}